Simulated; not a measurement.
{"formula": "Ag2Zn", "space_group": "C2/c", "property": "Bader charges", "method": {"name": "r²SCAN, with Bader's analysis of the density", "program": "our DFT code", "known_error": "In our tests on over 100 crystals, our DFT code's and VASP's mean charges of an element differed by 0.01 e in the median, and by about 0.3 e at most, in perchlorates, where our DFT code's match a calculation with all the electrons."}, "notes": ["A Bader charge is not an oxidation state: in a salt it's usually smaller, and in an alloy it also counts how the atoms share the space.", "Our own script averages the atoms' charges, and gives any maximum of the density on a bond between two like atoms of a non-metal or metalloid to those atoms.", "Electrons between the atoms, as in an electride, count as an atom's unless the density has a maximum there."], "structure": {"cell": {"a": 8.35, "b": 4.963, "c": 5.583, "beta": 122.91}, "sites": [["Ag", "8f", 0.1697, 0.0929, 0.2501], ["Zn", "4e", 0, 0.5902, 0.25]], "relaxed_in": "r²SCAN", "starting_structure": "a guess, made by putting other elements into another crystal's structure, and relaxing or resizing it with learned potentials"}, "values": {"mean_charges_e": {"Ag": -0.15, "Zn": 0.29}, "mean_basin_volumes_Å3": {"Ag": 17.4, "Zn": 13.8}}, "ground_state": {"method": "r²SCAN", "program": "our DFT code", "energy_above_hull_meV_per_atom": 21, "magnetic_order": "none"}, "notes_on_the_results": {"notes": ["The remaining notes are on the crystal's structure and ground state.", "The crystal lies 21 meV per atom above another structure of this formula, one from Alexandria in space group P-62m."]}, "run_times": {"this_property": ["Our DFT code, r²SCAN single point with Bader charges (6 atoms, 900 k-points): 55 s on 4 vCPUs (Intel Xeon)."]}}